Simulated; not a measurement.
{"formula": "Cu12Sb4S13", "space_group": "I-43m", "property": "Bader charges", "method": {"name": "r²SCAN, with Bader's analysis of the density", "program": "our DFT code", "known_error": "In our tests on over 100 crystals, our DFT code's and VASP's mean charges of an element differed by 0.01 e in the median, and by about 0.3 e at most, in perchlorates, where our DFT code's match a calculation with all the electrons."}, "notes": ["Sites are numbered by element in the order of the structure's list, and are given only where an element's atoms differ by 0.05 e or more.", "A Bader charge is not an oxidation state: in a salt it's usually smaller, and in an alloy it also counts how the atoms share the space.", "Our own script averages the atoms' charges, and gives any maximum of the density on a bond between two like atoms of a non-metal or metalloid to those atoms.", "Electrons between the atoms, as in an electride, count as an atom's unless the density has a maximum there.", "The values leave out spin–orbit coupling."], "caution": "The crystal's structure or ground state is in some doubt; see the notes after the results.", "structure": {"cell": {"a": 10.306}, "sites": [["Cu", "12d", 0.25, 0.5, 0], ["Cu", "12e", 0.2222, 0, 0], ["Sb", "8c", 0.2286, 0.2286, 0.2286], ["S", "2a", 0, 0, 0], ["S", "24g", 0.1163, 0.1163, 0.635]], "relaxed_in": "r²SCAN", "starting_structure": "a measured one from the Crystallography Open Database"}, "values": {"mean_charges_e": {"Cu": 0.54, "Sb": 1.11, "S": -0.84}, "charges_of_unlike_sites_e": {"Cu1": 0.58, "Cu2": 0.5, "S1": -1.0, "S2": -0.82}, "mean_basin_volumes_Å3": {"Cu": 13.7, "Sb": 23.4, "S": 22.2}}, "ground_state": {"method": "r²SCAN", "program": "our DFT code", "energy_above_hull_meV_per_atom": 12, "magnetic_order": "ferromagnetic"}, "notes_on_the_results": {"notes": ["The remaining notes are on the crystal's structure and ground state.", "DFT often gives a metal weak moments that the real one lacks, so this one's may not be real.", "The Cu ions lie on a symmetry axis and, by a rough count from the net moment, may have their d level partly filled. Uniform strains that split it led to no clearly lower state, but no run started from a Jahn–Teller distortion that alternates from ion to ion. So r²SCAN could have missed a gap that needs such a distortion, or an order of the orbitals or charges.", "The ground state's Fermi level lies about 0.2 eV below a gap of about 1.3 eV, with 2 holes between them for every 29 atoms."]}, "run_times": {"this_property": ["Our DFT code, r²SCAN single point with Bader charges (29 atoms, 6×6×6 k-mesh, spin-polarised): 2.0 min on 16 vCPUs (AMD EPYC)."]}}